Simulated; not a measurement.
{"formula": "La2AgIn8", "space_group": "P4/mmm", "property": "orbital make-up of the electronic states", "method": {"name": "r²SCAN, with Löwdin's projections of the states", "program": "our DFT code", "known_error": "In our tests on 61 crystals, our DFT code and VASP agreed within 0.05 eV on a centre and 1 point on a share nine times in ten, but another choice of orbitals often changes a share by 10 to 60% of itself, and typically moves a centre by 0.1 eV, or by 0.3 for an early metal's d and 0.7 for a metal's p."}, "notes": ["Our DFT code projects the states on free atoms' orbitals, made orthogonal by Löwdin's method, and our own script averages over energy, so counts and shares are approximate.", "A shell's centre is the mean energy of the middle 80% of its filled states, over all its element's atoms, and its marks are the means around their 10% and 90% points. Its count includes its share of the bonds, so a formally empty shell has one too.", "Energies are from the Fermi level, and states are counted down to −12 eV, or −17 for La 5d, In 5s and In 5p. A shell may have gaps between its marks, so its centre is a mean and needn't be a level. Weight in a distant band can pull a mark far out, and the centre too.", "Densities of states are of both spins, and are converged to about 5%, except beside narrow peaks and in dips. Those at the Fermi level are averaged over about 0.1 eV, so beside a steep edge they take in its tail.", "The rest of the states lies in shells that aren't named, such as most elements' outer s, or in no orbital, as between the atoms. Most metals' empty p shells aren't projected on, so their neighbours' counts and shares take in part of that weight.", "The d shell of La is wide enough to take in part of the neighbours' states, so its weight in the filled states and at the Fermi level can be too high.", "The f shell of La is empty in the free atom, so its count is mixed in from other states, and its weight in the filled states and at the Fermi level depends much on the projection.", "These states are calculated without spin–orbit coupling, which would split In 5p."], "values": {"filled_shells": {"La 5d": {"electrons_per_atom": 2.5, "centre_eV": -2.26, "lower_mark_eV": -5.8, "upper_mark_eV": -0.4}, "La 4f": {"electrons_per_atom": 0.2, "centre_eV": -1.14, "lower_mark_eV": -3.7, "upper_mark_eV": -0.1}, "Ag 4d": {"electrons_per_atom": 9.7, "centre_eV": -5.69, "lower_mark_eV": -6.4, "upper_mark_eV": -4.7}, "In 5s": {"electrons_per_atom": 1.2, "centre_eV": -5.3, "lower_mark_eV": -7.8, "upper_mark_eV": -2.0}, "In 5p": {"electrons_per_atom": 1.8, "centre_eV": -2.79, "lower_mark_eV": -6.8, "upper_mark_eV": -0.6}}, "states_at_the_fermi_level_per_eV_per_atom": 0.42, "mean_states_per_eV_per_atom_in_ranges_from_the_fermi_level": {"−1.5 to 0 eV": 0.5, "−0.3 to 0 eV": 0.4, "0 to 0.3 eV": 0.39, "0 to 1.5 eV": 0.5}, "shares_at_the_fermi_level_percent": {"In 5p": 51, "La 5d": 23, "In 5s": 15, "La 4f": 6, "Ag 4d": 2, "the rest": 4}, "states_at_the_fermi_level_per_eV_per_atom_of_its_element": {"La 5d": 0.52, "La 4f": 0.14, "Ag 4d": 0.074, "In 5s": 0.087, "In 5p": 0.29}}, "structure": {"cell": {"a": 4.837, "c": 12.36}, "sites": [["La", "2g", 0, 0, 0.3106], ["Ag", "1a", 0, 0, 0], ["In", "2e", 0, 0.5, 0.5], ["In", "2h", 0.5, 0.5, 0.3075], ["In", "4i", 0, 0.5, 0.1256]], "relaxed_in": "r²SCAN", "starting_structure": "a calculated one from the Alexandria database"}, "ground_state": {"method": "r²SCAN", "program": "our DFT code", "energy_above_hull_meV_per_atom": 6, "magnetic_order": "none"}, "notes_on_the_results": {"notes": ["Within 1.5 eV of the Fermi level the density of states, per eV and atom and averaged over about 0.1 eV, is highest (0.85) at the upper end of that range. Within 1.5 eV of the Fermi level it is lowest (0.36) at +0.05 eV."]}, "run_times": {"this_property": ["Our DFT code, r²SCAN single point with density of states (11 atoms, 192 k-points, 1,176-point k-mesh for the density of states): 25 s on 16 vCPUs (AMD EPYC)."]}}